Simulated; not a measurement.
{"formula": "GdCu4Ag", "space_group": "F-43m", "property": "Mössbauer parameters", "of": {"nucleus": "155Gd"}, "method": {"name": "r²SCAN", "program": "dft", "known_error": "In our tests its isomer shifts missed 17 measured ones by 0.02 mm/s on average, of a range of 0.7."}, "notes": ["The parameters are for atoms at rest. Velocities are for the γ ray of 86.5 keV. The coupling is eQVzz, for the ground level's tabulated quadrupole moment Q of +1270 mb (Stone, IAEA, INDC(NDS)-0833, 2021).", "The isomer shift is against a source in SmPd₃, from the density at the nucleus by a straight line that is fitted to the measured shifts of 17 sites. Thirteen of those sites are in closely related silicides, and none is in an oxide. In our tests on three metals, Vzz was 0.4 to 1.6 times the measured one.", "Spin–orbit coupling is left out, which can move the gradients at and beside Gd. In our tests it moved some heavy elements' by next to nothing, and Bi's in Bi₂Se₃ by over half.", "The gradients are those of the magnetic state, whose order, uneven filling of the orbitals or slight distortion can give a site a gradient or an asymmetry that the structure's symmetry forbids.", "The remaining notes are on the crystal's structure and ground state.", "r²SCAN can choose the wrong magnetic order in a metal."], "caution": "Some of these results are doubtful; see the notes after them.", "structure": {"cell": {"a": 7.114}, "sites": [["Gd", "4a", 0, 0, 0], ["Cu", "16e", 0.6237, 0.6237, 0.6237], ["Ag", "4c", 0.25, 0.25, 0.25]], "relaxed_in": "r²SCAN", "starting_structure": "a calculated one from the Open Quantum Materials Database"}, "values": {"sites": {"Gd": {"isomer_shift_mm_per_s": 0.25, "quadrupole_coupling_mm_per_s": -0.08}}}, "ground_state": {"method": "r²SCAN", "program": "dft", "energy_above_hull_meV_per_atom": 0, "magnetic_order": "antiferromagnetic", "kind_of_order_is_decided_in_this_method": false}, "notes_on_the_results": {"notes": ["At Gd, a coarser mesh of k-points changes the quadrupole coupling by 0.03 mm/s.", "So its gradient, in 10²¹ V/m², isn't given as a value: Vzz = −0.173 along ⟨100⟩ and η = 0.", "No hyperfine field is given, since in our tests at Eu and Gd its contact part was 3 to 8 times the whole measured field.", "The structure's symmetry would allow no gradient at Gd, but the magnetic order, or a distortion too slight to be shown, breaks that symmetry.", "The remaining notes are on the crystal's structure and ground state.", "The magnetic order is undecided, since the lowest states are too close to rank with confidence."]}, "run_times": {"this_property": ["r²SCAN single point with electric field gradients, 2 runs (12 atoms, spin-polarised): 49 s (490 k-points) and 74 s (972 k-points) on 16 vCPUs (AMD EPYC)."]}}